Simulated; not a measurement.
{"material": "amorphous In₅₅Ga₄₅ oxide", "family": "amorphous oxide semiconductors", "design": {"base": "In", "second": "Ga", "second_percent": 45, "third": null, "third_percent": 0, "fourth": null, "fourth_percent": 0}, "nominal_atomic_percent": {"Ga": 18.0, "In": 22.0, "O": 60.0}, "method": "The learned potential PET-MAD-S 1.6 cooled 6 melts of about 100 atoms (starting temperature 3200 to 3600 K) at 70 to 220 K/ps, with its pressure corrected to DFT's, to 45% of their starting temperature, and then to 300 K in a few ps. r²SCAN+rVV10 then relaxed each glass's atoms and volume at 0 K. Springs kept the hot anions from pairing. So fast a quench leaves more disorder than a real glass has, and the composition may really crystallise or unmix. VASP then calculated the cells in r²SCAN+rVV10 at one k-point, without spin. A cell counts as relaxed if no force is over 0.15 eV/Å. A learned potential proposes how the ions follow a strain or a field, and directions in which it slides are pinned. That can leave one cell's modulus a fifth too high. The moduli are Voigt's averages, an upper bound. Neighbours are counted within 1.32 times the cation's usual distance to its three nearest anions, and their means are over the cations. The mean bond length averages each kind of bond's median. The formation energy is from the elements' crystals and molecules, whose runs had their own cutoff and k-meshes, with no correction. The electrons' responses are plain r²SCAN's. ε∞ is from our DFT code, by perturbation theory on a 3×3×3 mesh, with the cells as VASP had relaxed them. The ions' part of κ is VASP's, with Born charges from a finite field at one k-point. The spectrum is VASP's, of independent electrons on a 3×3×3 mesh, with the empty bands raised by HSE06's shift. Tauc's line is fitted where α is 30,000 to 200,000 per cm, and no gap is given where it ends well below the cells' lowest transitions. The index is at 633 nm, from our DFT code's ε∞, with that spectrum's dispersion.", "check_against_measurements": {"summary": "Against measurements on dense films and bulk glasses of oxides and oxynitrides, this method's mean error, and its root-mean-square error in a change, were: density 1% low and 5% (45 cases); Young's modulus 18% low and 21% (29 cases); index 1% high and 3% (34 cases); dielectric constant κ 3% low and 37% (76 cases); Tauc gap 13% low and 23% (31 cases, and 1 with no value). Over amorphous materials of all sorts, they were 1% high and 2% for 50 bond lengths, and 1% high and 13% for 53 coordination numbers. No formation energy or thermal conductivity was compared. Those cases had ε∞ from VASP's finite field at one k-point, so the index and κ with our DFT code's ε∞ haven't been compared with measurements.", "properties": {"density": {"bar": "met", "least_change_taken_as_resolved": "12%"}, "Young's modulus": {"bar": "missed, with an error in a change of 21% (23% among films), against a bar of 11% and 64% for predicting no change", "least_change_taken_as_resolved": "26%"}, "refractive index": {"bar": "missed, with an error in a change of 4.1% among films, against a bar of 3.5% and 19% for predicting no change", "least_change_taken_as_resolved": "7%"}, "dielectric constant κ": {"bar": "missed, with an error in a change of 37% (45% among films), against a bar of 15% and 90% for predicting no change", "least_change_taken_as_resolved": "57%"}, "mean bond length": {"bar": "missed, with an error in a change of 2.7% among films, against a bar of 2% and 22% for predicting no change", "least_change_taken_as_resolved": "4%"}, "mean coordination number": {"bar": "missed, with an error in a change of 13% (15% among films), against a bar of 10% and 69% for predicting no change", "least_change_taken_as_resolved": "17%"}}}, "density_g_per_cm3": {"mean": 6.324, "standard_error": 0.049, "cells": 6}, "youngs_modulus_gpa": {"mean": 117.886, "standard_error": 5.237, "cells": 6}, "refractive_index": {"mean": 2.098, "standard_error": 0.009, "cells": 4}, "static_dielectric_constant": {"mean": 14.524, "standard_error": 0.592, "cells": 4}, "mean_coordination": {"mean": 5.233, "standard_error": 0.05, "cells": 6}, "mean_bond_length_angstrom": {"mean": 2.056, "standard_error": 0.004, "cells": 6}, "formation_energy_ev_per_atom": {"mean": -1.885, "standard_error": 0.003, "cells": 6}, "reuss_lower_bound_on_youngs_modulus_gpa": 106.091, "neighbours": {"Ga": {"O": {"number": 4.667, "median_distance_angstrom": 1.901}}, "In": {"O": {"number": 5.697, "median_distance_angstrom": 2.159}}, "O": {"Ga": {"number": 1.4, "median_distance_angstrom": 1.901}, "In": {"number": 2.089, "median_distance_angstrom": 2.159}}}, "notes_on_the_results": {"remarks": ["1 of the 6 melts showed Bragg peaks at first, and ended amorphous only when cooled again, faster.", "HSE06's highest filled and lowest empty levels at Γ, which may be a defect's, lie 2.60, 2.60, 2.47, 2.59 eV apart in the cells. It puts the six levels on each side of the gap 1.11 eV further apart, on average, than r²SCAN does.", "No Tauc gap is given, since the fitted line ends below the cells' lowest transitions.", "The cells' own indices are 2.090, 2.097, 2.125, 2.082, and those cells' mean density is 6.358 g/cm³."]}, "run_times": ["r²SCAN response to a field in our DFT code, 4 runs (100 atoms): 26 to 33 s each on one H100."]}